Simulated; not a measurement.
{"film": "amorphous In–Zn oxide (In:Zn = 1:2)", "defect": "an added H₂ molecule", "series": "H₂ molecules in amorphous In–Zn oxide (In:Zn = 1:2), from site to site", "method": "Plane-wave PAW DFT in our DFT code, at the one k-point (¼, ¼, ¼) and at the film's own fixed lattice. r²SCAN found the structures, with the middle of a smooth cutoff at 330 eV in the searches and then at 540 eV. HSE06, DD-PBE0 and HISS are single points at those structures, at 510 eV. DD-PBE0 has 1/ε∞ = 0.249 of exact exchange, by the film's calculated ε∞, and HISS is a double range-separated hybrid. An even number of electrons was relaxed without spin, and then tested for a lower magnetic state in r²SCAN, but in the hybrids only at saddles with a narrow gap. \"HSE06, relaxed\" is no single point, but has each structure converged again in HSE06. At each charge DFT relaxed starting structures about the site, and for a full shell that stayed there a learned potential proposed more. The lowest form at the site was taken, which needn't be the lowest in the cell. Where hops were searched, it then settled, step by step, into any lower minimum that it reaches with its electrons kept, either over less than 0.2 eV or, if that minimum is no hop away, by a way no higher than its lowest hop. Values are for the settled form unless they say otherwise. Only intact H₂ was searched, and a split pair may lie lower. Its turning is treated as a harmonic vibration, which is crude in a wide void. A formation energy has the Fermi level at the conduction edge, counts O from ½O₂ and H from ½H₂ at rest, and has Kumagai and Oba's correction for a charge's images. A level (q/q′) is the Fermi level at which those charges tie. Levels are counted from the same method's conduction edge in the perfect cell, with its atoms at rest, so a negative one is in the gap and a positive one in the band. That edge is at Γ, from a 2×2×2 mesh. Electrons that spread over more than a quarter of the atoms are the band's, and give no value. Atoms' shares and charges, lengths and harmonic wavenumbers are r²SCAN's. A free energy adds the ideal gas and three modes for each atom that comes or goes, and no other change in the film's vibrations or edges. To see whether the glass itself had relaxed, each full shell's form was undone, with any missing O put back in the best of up to 25 holes. A form one hop away wasn't, and may include such a gain. It's the end of one of the lowest few hops, and others may end lower. In, Ga and Zn count as bonded to O within 2.65, 2.35 and 2.5 Å, and to H within 2.45, 2.2 and 2.25. A bond to O is broken or made if it passes that by 0.15 Å on both sides. Coordinates are in Å from the O, the vacant site, the H or the middle of two H.", "film's_making": "The film is modelled by 7 cubic, periodic and stoichiometric cells of 156 atoms, with no surface and no hydrogen of their own. A learned potential cooled each from a melt, at 10 K/ps from 1,900 to 700 K, at no pressure. 1 more of this film's cells was dropped for beginning to crystallise. r²SCAN relaxed the cells to zero pressure, though a cube keeps a shear stress of about 1 GPa, and aged them: it put a vacancy (neutral, and +2) or a proton at each O, or a hydride beside each metal atom, relaxed, undid that and relaxed again, and kept any form that was over 0.04 eV lower with no O–O or metal–metal bond. A wider search can still find lower ones. A sputtered or ALD film isn't made so, and its structure may differ.", "known_errors": "At 34 sites r²SCAN's search was repeated with twice the effort and another seed. Of their 60 forms, 49 kept their energy within 0.05 eV. Seven came out lower, by up to 0.4 eV (about 30% of r²SCAN's gap), and four higher, by up to 0.75. Forms in five compositions were relaxed again in cells eight times as large, in r²SCAN at the lower cutoff and with no new search. Some bare vacancies then gave their electrons to the band, and fell by 0.4 to 1.5 eV (30% of r²SCAN's gap or more), so the small cell can hold forms that a film wouldn't. They were all three neutral ones whose filled level lay within 0.3 eV of the conduction edge, three of 13 from there to 0.7, and seven of nine at +1 within 0.6, but none of 13 deeper forms. With electrons kept at the defect, 39 levels moved by 0.05 eV (root mean square; 4% of that gap), and 81 formation energies by 0.06, but 20 others, in which more than five atoms move over 0.5 Å, by 0.18 (15%). At the same structures, 16 r²SCAN levels differed in VASP by 0.04 eV, and 40 formation energies by 0.07 (root mean squares; 3 and 5% of the gap). From each method's conduction edge, 29 levels lay on average 0.57 eV higher in r²SCAN than in the RPA with G₀W₀'s edge, and 0.40 higher in HSE06 (19 and 14% of G₀W₀'s gap). DD-PBE0's and HISS's differed from the RPA's by 2 and 5% of it (root mean squares), though their gaps are 17% wider.", "lab_check": "We found no measured energy of H₂ in such a film, so that is unchecked. In crystalline ZnO, r²SCAN's harmonic H–H stretch was 1.4% under the one that measured lines imply.", "cell": {"atoms": "In24 Zn48 O84", "side_Å": 12.48, "film's_density_g/cm³": 6.17}, "site": "cell 4, site 121, an O that was chosen beside its cell's widest void", "cell's_gap_eV": {"r²SCAN": 0.91, "HSE06": 2.02, "DD-PBE0": 2.7, "HISS": 2.91, "HSE06, relaxed": 2.09}, "charges": [{"charge": "0", "starting_structures": "33, of which 2 went to another place or bonding", "hydrogen_is": "H₂", "hydrogen": [{"nearest_O_Å": 2.289, "other_H_Å": 0.749, "Bader_charge_e": 0.0}, {"nearest_O_Å": 2.264, "other_H_Å": 0.749, "Bader_charge_e": -0.01}], "from_the_chosen_site_Å": 2.46, "film's_change": {"furthest_move": "O by 0.09 Å"}, "atoms_within_3.5_Å_xyz": "H 0.15 -0.24 -0.25; H -0.15 0.24 0.25; Zn -2.08 -0.87 -0.14; O -2.18 0.50 1.20; O 1.13 -2.29 0.00; O 2.56 0.35 -0.05; Zn 1.81 0.98 -1.75; O 0.55 2.07 1.77; O 0.79 -0.32 -2.66; Zn -1.28 2.27 1.05; Zn 2.52 -1.25 1.01; O -2.34 -0.43 -1.97; O 1.25 2.71 -1.05; Zn -0.31 -2.91 1.21; In 1.03 -2.30 -2.17; In 2.37 2.28 0.76; O -2.02 -2.71 0.35", "H's_wavenumbers_cm⁻¹": [4264, 656, 459, 420, 295, 137], "formation_energy_eV": {"r²SCAN": 0.26, "HSE06": 0.38, "DD-PBE0": 0.37, "HISS": 0.33, "HSE06, relaxed": 0.38}, "a_lower_form_one_hop_away": {"hop": "from H₂ to one H on metal and a hydroxyl", "barrier_in_r²SCAN_eV": 0.27, "formation_energy_eV": {"r²SCAN": 0.13, "HSE06": 0.22, "DD-PBE0": 0.21, "HISS": 0.21, "HSE06, relaxed": 0.23}}, "to_add_for_a_free_energy_eV": {"for its H, against 0.05 bar of H₂": {"100 °C": 0.57, "250 °C": 0.77, "400 °C": 0.96}}}], "note_on_the_runs": "A run of rough relaxations has up to four, with the time of all and the steps of the longest.", "run_times": ["rough r²SCAN relaxations of a search, in our DFT code, 10 runs (156 to 158 atoms): 63 to 539 s each on 4 vCPUs (AMD EPYC).", "relaxations with a learned potential, and not DFT (158 atoms): 8 s on one shared H100.", "r²SCAN relaxation and single point, in our DFT code (158 atoms): 147 s on 8 vCPUs (AMD EPYC).", "single points in HSE06, DD-PBE0, HISS, with the search for lower states, in our DFT code (158 atoms): 39 s on one H100.", "HSE06 relaxation and single point, in our DFT code (158 atoms): 27 s on one H100.", "r²SCAN force constants by finite differences, in our DFT code (158 atoms): 303 s on 8 vCPUs (AMD EPYC).", "the molecule H₂ in each method, in our DFT code (2 atoms): 80 s on one H200.", "rough r²SCAN relaxations of a search, in our DFT code (156 atoms): 7 s on one H200.", "r²SCAN relaxation and single point, in our DFT code (156 atoms): 18 s on one H200.", "single points in HSE06, DD-PBE0, HISS, with the search for lower states, in our DFT code (156 atoms): 35 s on one H200.", "HSE06 relaxation and single point, in our DFT code (156 atoms): 27 s on one H200.", "single points in r²SCAN, HSE06, DD-PBE0, HISS, with the search for lower states, in our DFT code (156 atoms): 111 s on one H200.", "single points in HSE06, with the search for lower states, in our DFT code (156 atoms): 34 s on one H200."]}